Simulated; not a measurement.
{"formula": "PdPtCu2", "space_group": "P4/mmm", "property": "relaxed structure and formation energy", "method": {"name": "r²SCAN", "program": "dft", "known_error": "On alloys and other crystals with few anions or none in our tests, it missed measured formation enthalpies by 0.05 eV per atom and volumes by 1.5% on average. Its competing phases and elements may have used any of our builds. Put on one zero, their energies agreed within 0.13 meV per atom in nine of ten, but about one magnetic run in fifty ended in another state."}, "notes": ["DFT took every step of the relaxation. No distortion of lower symmetry was looked for, except any that an order of spins or orbitals brings, so the crystal may be unstable against one.", "The values with spin–orbit coupling rest on a further run, with no atom moved. All the others leave it out.", "The hull is built from a list of measured and predicted phases of these elements, in the same method. Most of those were relaxed by a learned potential and then loosely by DFT, which in a few left the potential's cell as it was.", "In our tests the cohesive energies of 22 transition metals missed by 0.4 eV per atom on average, and a compound carries its elements' errors in proportion.", "The states at the Fermi level are averaged over about 0.1 eV.", "The formation energy is relative to fcc Pd (ferromagnetic in r²SCAN, unlike the real metal; the moments lower that metal by about 10 meV per Pd atom), fcc Pt and fcc Cu."], "caution": "Some of these results are doubtful; see the notes after them.", "values": {"formation_energy_eV_per_atom": -0.13, "energy_above_hull_meV_per_atom": 24, "cohesive_energy_eV_per_atom": 4.52, "band_gap_eV": 0.0, "states_at_fermi_level_per_eV_per_atom": 0.79, "unenhanced_sommerfeld_coefficient_mJ_per_K2_per_mol_of_atoms": 1.85, "density_g_per_cm3": 13.37, "volume_Å3_per_atom": 13.3, "magnetic_order": "none", "formation_energy_with_spin_orbit_eV_per_atom": -0.123, "band_gap_with_spin_orbit_eV": 0.0, "states_at_fermi_level_with_spin_orbit_per_eV_per_atom": 0.77, "dimensions_of_bonding": 3, "is_polar": false, "nearest_neighbours_Å": {"Pd–Cu": 2.58, "Pt–Cu": 2.59}, "neighbours": {"Pd": "8 Cu at 2.58 Å and 4 Pd at 2.95 Å", "Pt": "8 Cu at 2.59 Å and 4 Pt at 2.95 Å", "Cu": "4 Pd at 2.58 Å, 4 Pt at 2.59 Å and 4 Cu at 2.95 Å"}, "shortest_distances_of_other_pairs_Å": {"Pd–Pt": 3.06}, "lowest_mixture_of_other_formulas": [{"formula": "PdCu", "space_group": "Pm-3m", "share_of_atoms": 0.5, "formation_energy_eV_per_atom": -0.124, "structure_is_from": "the Materials Project"}, {"formula": "PtCu", "space_group": "R-3m", "share_of_atoms": 0.5, "formation_energy_eV_per_atom": -0.184, "structure_is_from": "the Materials Project"}], "energy_above_that_mixture_meV_per_atom": 24}, "structure": {"cell": {"a": 2.947, "c": 6.129}, "sites": [["Pd", "1a", 0, 0, 0], ["Pt", "1b", 0, 0, 0.5], ["Cu", "2h", 0.5, 0.5, 0.249]], "relaxed_in": "r²SCAN", "before_relaxation": {"source": "a calculated one from the Alexandria database", "space_group": "P4/mmm", "cell": {"a": 2.952, "c": 6.335}, "sites": [["Pd", "1a", 0, 0, 0], ["Pt", "1b", 0, 0, 0.5], ["Cu", "2h", 0.5, 0.5, 0.2494]]}}, "notes_on_the_results": {"notes": ["Started from a learned potential's guess instead, DFT relaxes the crystal into another form, which isn't clearly lower.", "Another structure of this formula, one from Alexandria in space group Cmmm, lies 14 meV per atom below the crystal. That structure has a formation energy of −0.144 eV per atom and 13.4 Å³ per atom, and is listed with 4 atoms in its primitive cell. On its own mesh of k-points, that structure's gap is zero in r²SCAN.", "No lower state came from starting with parallel or opposed spins."]}, "run_times": {"relaxation_and_ground_state": ["The learned potential PET-MAD, first guess at the structure, which DFT may not use (4 atoms): 12 s on 4 vCPUs (Intel Xeon).", "r²SCAN single point, 20 runs: from 5 s (4 atoms, 192 k-points, spin-polarised) to 18 s (8 atoms, 400 k-points, spin-polarised, light settings) on 4 vCPUs (Intel Xeon), summing to 3.4 min.", "r²SCAN relaxation, 4 runs (4 atoms): from 7 s (294 k-points, 2 steps) to 21 s (726 k-points, 8 steps) on 4 vCPUs (Intel Xeon), summing to 55 s.", "r²SCAN relaxation, 2 runs (4 atoms, 6 steps): 7 s (4,046 k-points) and 13 s (3,888 k-points) on 16 vCPUs.", "r²SCAN single point with band energies (4 atoms, 784 k-points, bands at 364 k-points): 8 s on 4 vCPUs (Intel Xeon).", "r²SCAN single point with density of states (4 atoms, 2,744 k-points): 21 s on 4 vCPUs (Intel Xeon).", "r²SCAN+SOC single point with density of states (4 atoms, 2,744 k-points): 22 s on 16 vCPUs (Intel Xeon).", "Together these used 31 vCPU-minutes."]}}